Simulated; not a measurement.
{"formula": "Na2LaTcN4", "space_group": "Pmn2_1", "property": "relaxed structure and formation energy", "method": {"name": "r²SCAN", "program": "dft", "known_error": "On compounds other than oxides and halides in our tests, it missed measured formation enthalpies by 0.06 eV per atom and volumes by 1.6% on average. Its competing phases and elements may have used any of our builds. Put on one zero, their energies agreed within 0.13 meV per atom in nine of ten, but about one magnetic run in fifty ended in another state."}, "notes": ["A learned potential took the relaxation's first steps, and DFT finished it. No distortion of lower symmetry was looked for, except any that an order of spins or orbitals brings, so the crystal may be unstable against one.", "The hull is built from a list of measured and predicted phases of these elements, in the same method. Most of those were relaxed by a learned potential and then loosely by DFT, which in a few left the potential's cell as it was.", "In our tests the cohesive energies of 22 transition metals missed by 0.4 eV per atom on average, and a compound carries its elements' errors in proportion.", "The density takes Tc's mass number as 98.", "A label such as N1 counts that element's sites, in the structure's order.", "The formation energy is relative to bcc Na, double hcp La, hcp Tc and N₂ molecules.", "Our list of phases has no other structure of this formula, so none was compared.", "Technetium has no stable isotope, so this crystal is radioactive.", "The gap in r²SCAN is typically 20 to 30% too narrow, by our tests."], "structure": {"cell": {"a": 7.12, "b": 6.783, "c": 5.556}, "sites": [["Na", "4b", 0.2404, 0.145, 0], ["La", "2a", 0, 0.3795, 0.4908], ["Tc", "2a", 0, 0.6846, 0.0265], ["N", "2a", 0, 0.4213, 0.965], ["N", "2a", 0, 0.6973, 0.3473], ["N", "4b", 0.2131, 0.8008, 0.9201]], "relaxed_in": "r²SCAN", "before_relaxation": {"source": "a calculated one from the Alexandria database", "space_group": "Pmn2_1", "cell": {"a": 7.168, "b": 6.829, "c": 5.632}, "sites": [["Na", "4b", 0.2421, 0.1458, 0], ["La", "2a", 0, 0.378, 0.4916], ["Tc", "2a", 0, 0.6817, 0.0235], ["N", "2a", 0, 0.4187, 0.9545], ["N", "2a", 0, 0.6913, 0.3448], ["N", "4b", 0.2146, 0.8, 0.9195]]}}, "values": {"formation_energy_eV_per_atom": -0.678, "energy_above_hull_meV_per_atom": 8, "cohesive_energy_eV_per_atom": 4.61, "band_gap_eV": 2.32, "gap_is_direct": false, "least_direct_gap_eV": 2.39, "density_g_per_cm3": 4.19, "volume_Å3_per_atom": 16.77, "magnetic_order": "none", "dimensions_of_bonding": 3, "is_polar": true, "nearest_neighbours_Å": {"Tc–N": 1.78, "La–N": 2.3, "Na–N": 2.3}, "neighbours": {"Na": "4 N at 2.30 to 2.55 Å [NaN₄, with angles of 93 to 131°; 1 more N at 3.26 Å]", "La": "5 N at 2.30 to 2.93 Å, 4 Tc (1 at 3.31, 2 at 3.59 and 1 at 3.62 Å) and 6 Na (2 at 3.59, 2 at 3.67 and 2 at 3.72 Å) [distorted LaN₅ trigonal bipyramid]", "Tc": "4 N (1 at 1.78, 2 at 1.81 and 1 at 1.82 Å), 4 La (1 at 3.31, 2 at 3.59 and 1 at 3.62 Å) and 6 Na (2 at 3.42, 2 at 3.56 and 2 at 3.65 Å) [TcN₄ tetrahedron, angles 104 to 114°]", "N1": "1 Tc at 1.82 Å, 2 Na at 2.55 Å and 2 La at 2.65 and 2.93 Å", "N2": "1 Tc at 1.78 Å, 2 Na at 2.30 Å and 1 La at 2.30 Å", "N3": "1 Tc at 1.81 Å, 2 Na at 2.38 and 2.39 Å and 1 La at 2.41 Å"}, "shortest_distances_of_other_pairs_Å": {"Na–Na": 3.41}, "lowest_mixture_of_other_formulas": [{"formula": "Na3TcN3", "space_group": "P2_1/c", "share_of_atoms": 0.583, "formation_energy_eV_per_atom": -0.39, "structure_is_by_analogy": true}, {"formula": "La3TcN5", "space_group": "I4/mcm", "share_of_atoms": 0.375, "formation_energy_eV_per_atom": -1.222, "structure_is_from": "OQMD"}, {"formula": "N2", "space_group": "Pa-3", "share_of_atoms": 0.042, "formation_energy_eV_per_atom": -0.016, "structure_is_from": "the Materials Project"}], "energy_above_that_mixture_meV_per_atom": 8}, "notes_on_the_results": {"notes": ["Through its 4 N, Na shares an edge with 1 La, and corners with 4 Na (Na–N–Na 85 to 107°), 3 La and 4 Tc. Through its 5 N, La shares edges with 2 Na and 1 Tc, and corners with 6 Na, 2 La (La–N–La 168°) and 3 Tc. Through its 4 N, Tc shares an edge with 1 La, and corners with 8 Na and 3 La.", "No moments survive from a start with parallel spins.", "The band gap is indirect, from a point near k = (0, 0.3, 0) to a point near k = (0.5, 0.18, 0.4). The least direct gap lies at a point near k = (0.47, 0.27, 0.42). Here k is in the reciprocal axes of the conventional cell."]}, "run_times": {"relaxation_and_ground_state": ["The learned potential PET-MAD, first guess at the structure, which DFT may not use (16 atoms): 15 s on 4 vCPUs (AMD EPYC).", "r²SCAN single point, 2 runs (16 atoms): 26 s (160 k-points) and 31 s (48 k-points, spin-polarised) on 4 vCPUs (Intel Xeon).", "r²SCAN relaxation (16 atoms, 48 k-points, 7 steps): 28 s on 4 vCPUs (Intel Xeon).", "r²SCAN single point with band energies, 2 runs (16 atoms, 36 k-points): 13 s (bands at 60 k-points) and 24 s (bands at 77 k-points) on 16 vCPUs (Intel Xeon).", "r²SCAN single point with band energies (16 atoms, 36 k-points, bands at 27 k-points): 40 s on 4 vCPUs (Intel Xeon).", "Together these used 19 vCPU-minutes."]}}